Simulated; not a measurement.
{"formula": "CaCu2SiSe4", "space_group": "I-42m", "property": "dielectric response", "method": {"name": "r²SCAN perturbation theory, at 0 K", "program": "dft", "known_error": "In our tests against measurements, in r²SCAN, electronic permittivities over 5, in transition metals' compounds, were typically 16% too high (12 crystals), and static ones under 20 in those compounds were 13% off (10, mostly measured at room temperature)."}, "notes": ["Our six compounds of Cu had electronic permittivities 15 to 38% too high.", "The indices and the reflectance, at normal incidence, hold well below the gap and above the vibrations, and the polarisability is by Clausius and Mossotti's relation. A single permittivity is a mean over directions, and the single index and the reflectance follow from the mean electronic permittivity. The principal indices are listed lowest first, and the birefringence is their spread.", "Tensors have x along a and y in the plane of a and b, and a Born tensor is that of the atom at its site's listed position, with a row for each direction of the field.", "The listed frequencies are harmonic, at Γ and transverse, with each degenerate set given once. Stability away from Γ wasn't calculated.", "The static permittivity is for a cell that keeps its shape, so it leaves out any part from a piezoelectric strain.", "The remaining notes are on the crystal's structure and ground state.", "r²SCAN puts Cu's and Ag's filled d levels too high, so such a compound's gap is typically 0.6 to 1.1 eV too narrow, and can close."], "caution": "Some of these results are doubtful; see the notes after them.", "values": {"static_permittivity": 10.3, "electronic_permittivity": 6.99, "ionic_permittivity": 3.31, "refractive_index": 2.64, "principal_refractive_indices": [2.603, 2.664, 2.664], "birefringence": 0.061, "reflectance_below_the_gap": 0.204, "electronic_polarisability_Å3_per_formula_unit": 29.4, "static_permittivity_tensor": [[9.81, 0, 0], [0, 9.81, 0], [0, 0, 11.3]], "electronic_permittivity_tensor": [[7.1, 0, 0], [0, 7.1, 0], [0, 0, 6.78]], "born_charges_e": [{"site": "Ca", "mean": 2.55, "tensor": [[2.64, 0, 0], [0, 2.64, 0], [0, 0, 2.37]]}, {"site": "Cu", "mean": 0.86, "tensor": [[1.04, -0.08, 0], [0.08, 1.04, 0], [0, 0, 0.52]]}, {"site": "Si", "mean": 2.71, "tensor": [[2.41, 0, 0], [0, 2.41, 0], [0, 0, 3.32]]}, {"site": "Se", "mean": -1.75, "tensor": [[-1.78, -0.43, 0.07], [-0.43, -1.78, 0.07], [0.33, 0.33, -1.68]]}], "infrared_active_frequencies_cm-1": [39, 75, 94, 122, 154, 185, 203, 206, 403, 411], "permittivity_that_each_adds": [0.04, 0.6, 0.0, 0.44, 0.16, 0.79, 0.2, 0.5, 0.32, 0.26], "other_optical_frequencies_cm-1": [61, 145, 160, 172, 227], "highest_polar_longitudinal_frequency_cm-1": 435}, "structure": {"cell": {"a": 6.155, "c": 9.747}, "sites": [["Ca", "2a", 0, 0, 0], ["Cu", "4d", 0, 0.5, 0.25], ["Si", "2b", 0, 0, 0.5], ["Se", "8i", 0.2103, 0.2103, 0.3605]], "relaxed_in": "r²SCAN", "starting_structure": "a calculated one from the Alexandria database"}, "ground_state": {"method": "r²SCAN", "program": "dft", "energy_above_hull_meV_per_atom": 64, "magnetic_order": "none"}, "notes_on_the_results": {"notes": ["The k-mesh may be coarse for the vibrations. It wasn't refined further, since a small error in their forces would change the static permittivity by under 4%.", "Of the 3.31 that the ions add to the mean permittivity, 0.79 comes from the vibration at 185 cm⁻¹ (kinetic energy 62% Se, 27% Cu and 11% Ca), 0.60 from that at 75 cm⁻¹ (62% Ca, 21% Se and 14% Cu) and 0.50 from that at 206 cm⁻¹ (64% Ca and 31% Se). The polar vibrations' mean frequency, weighted by what each adds and taken over inverse squares, is 133 cm⁻¹. That leaves out those under 75 cm⁻¹, which together add only 0.04.", "The lowest optical vibration's kinetic energy is 59% Se, 25% Cu and 16% Ca, and the highest one's 84% Si and 16% Se."]}, "run_times": {"this_property": ["r²SCAN DFPT Γ-point phonons, permittivity and Born charges with their ground state (8 atoms, 75 k-points, further k-points of its own for the field's response): 53 s on 16 vCPUs (Intel Xeon)."]}}